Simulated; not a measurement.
{"formula": "NaAuI2", "space_group": "R-3m", "property": "band gap", "method": {"name": "HSE06, without phonons or spin–orbit coupling, but for the values that name the coupling", "program": "dft", "known_error": "In our tests on 150 semiconductors to which it gave 1 to 4 eV, HSE06 missed the measured gap by 0.3 eV on average, and was up to about 1 eV too narrow in ionic ones."}, "notes": ["The change that spin–orbit coupling makes to the gap is from HSE06 made self-consistent with it.", "In our tests on 16 gaps under 4 eV, HSE06 with the coupling was 0.2 eV narrower than measured on average, and it can be 1 eV narrower in an ionic crystal.", "Coordinates of k are in the reciprocal axes of the conventional cell."], "values": {"band_gap_eV": 3.49, "gap_type": "indirect", "valence_top_at": "zone-boundary point k = (0, 0, 1.5)", "conduction_bottom_at": "Γ", "least_direct_gap_eV": 3.79, "least_direct_gap_at": "Γ", "band_gap_with_spin_orbit_eV": 3.1, "least_direct_gap_with_spin_orbit_eV": 3.42}, "structure": {"cell": {"a": 4.64, "c": 25.217}, "sites": [["Na", "3a", 0, 0, 0], ["Au", "3b", 0, 0, 0.5], ["I", "6c", 0, 0, 0.3988]], "relaxed_in": "r²SCAN+rVV10", "starting_structure": "a calculated one from the Alexandria database"}, "ground_state": {"method": "r²SCAN+rVV10", "program": "dft", "energy_above_hull_meV_per_atom": 126, "band_gap_eV": 2.78, "band_gap_with_spin_orbit_eV": 2.41, "magnetic_order": "none"}, "run_times": {"this_property": ["HSE06 single point with band energies, 2 runs (4 atoms, bands at 1 k-point): 7 s (36 k-points) and 10 s (64 k-points) on 16 vCPUs (Intel Xeon).", "HSE06+SOC single point with band energies (4 atoms, 36 k-points, bands at 1 k-point): 42 s on 16 vCPUs (Intel Xeon).", "Together these used 16 vCPU-minutes."]}}